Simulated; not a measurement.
{"formula": "Pt5Au3", "space_group": "Pmmm", "property": "relaxed structure and formation energy", "method": {"name": "r²SCAN", "program": "our DFT code", "known_error": "On alloys and other crystals with few anions or none in our tests, it missed measured formation enthalpies by 0.05 eV per atom and volumes by 1.5% on average. Its competing phases and elements may have used any of our builds. Put on one zero, their energies agreed within 0.13 meV per atom in nine of ten, but about one magnetic run in fifty ended in another state."}, "notes": ["A learned potential took the relaxation's first steps, and DFT finished it. No distortion of lower symmetry was looked for, except any that an order of spins or orbitals brings, so the crystal may be unstable against one.", "The values with spin–orbit coupling rest on a further run, with no atom moved. All the others leave it out. In our tests on six compounds, our DFT code and VASP differed by 0.01 eV per atom on average in the coupling's effect on the formation energy.", "The hull is built from a list of measured and predicted phases of these elements, in the same method. Most of those were relaxed by a learned potential and then loosely by DFT, which in a few left the potential's cell as it was.", "In our tests the cohesive energies of 22 transition metals missed by 0.4 eV per atom on average, and a compound carries its elements' errors in proportion.", "The states at the Fermi level are averaged over about 0.1 eV.", "A label such as Pt1 counts that element's sites, in the structure's order.", "The formation energy is relative to fcc Pt and fcc Au.", "Our list of phases has no other structure of this formula, so none was compared."], "structure": {"cell": {"a": 2.807, "b": 5.624, "c": 8.144}, "sites": [["Pt", "1a", 0, 0, 0], ["Pt", "4v", 0.5, 0.2465, 0.2451], ["Au", "1c", 0, 0, 0.5], ["Au", "1e", 0, 0.5, 0], ["Au", "1g", 0, 0.5, 0.5]], "relaxed_in": "r²SCAN", "before_relaxation": {"source": "a calculated one from the Alexandria database", "space_group": "Pmmm", "cell": {"a": 2.84, "b": 5.686, "c": 8.187}, "sites": [["Pt", "1a", 0, 0, 0], ["Pt", "4v", 0.5, 0.2463, 0.2449], ["Au", "1c", 0, 0, 0.5], ["Au", "1e", 0, 0.5, 0], ["Au", "1g", 0, 0.5, 0.5]]}}, "values": {"formation_energy_eV_per_atom": 0.061, "energy_above_hull_meV_per_atom": 61, "cohesive_energy_eV_per_atom": 4.77, "band_gap_eV": 0.0, "states_at_fermi_level_per_eV_per_atom": 0.97, "unenhanced_sommerfeld_coefficient_mJ_per_K2_per_mol_of_atoms": 2.29, "density_g_per_cm3": 20.23, "volume_Å3_per_atom": 16.07, "magnetic_order": "none", "formation_energy_with_spin_orbit_eV_per_atom": 0.048, "band_gap_with_spin_orbit_eV": 0.0, "states_at_fermi_level_with_spin_orbit_per_eV_per_atom": 0.89, "dimensions_of_bonding": 3, "is_polar": false, "nearest_neighbours_Å": {"Pt–Pt": 2.77, "Au–Au": 2.81}, "neighbours": {"Pt1": "10 Pt at 2.81 Å and 2 Au at 2.81 Å [cuboctahedron]", "Pt2": "6 Pt (1 at 2.77, 4 at 2.81 and 1 at 2.85 Å) and 6 Au (2 at 2.83, 2 at 2.86 and 2 at 2.88 Å) [cuboctahedron]", "Au1": "4 Au at 2.81 Å and 8 Pt at 2.86 Å [cuboctahedron]", "Au2": "2 Au at 2.81 Å and 10 Pt (2 at 2.81 and 8 at 2.83 Å) [cuboctahedron]", "Au3": "4 Au at 2.81 Å and 8 Pt at 2.88 Å [cuboctahedron]"}, "lowest_mixture_of_other_formulas": [{"formula": "Pt", "share_of_atoms": 0.625}, {"formula": "Au", "share_of_atoms": 0.375}], "energy_above_that_mixture_meV_per_atom": 61}, "notes_on_the_results": {"notes": ["No lower state came from starting with parallel or opposed spins."]}, "run_times": {"relaxation_and_ground_state": ["The learned potential PET-MAD, first guess at the structure, which DFT may not use (8 atoms): 16 s on 4 vCPUs (Intel Xeon).", "Our DFT code, r²SCAN single point, 13 runs (8 atoms): from 18 s (280 k-points, light settings) to 62 s (270 k-points, spin-polarised, light settings) on 4 vCPUs (Intel Xeon), summing to 7.1 min.", "Our DFT code, r²SCAN single point, 8 runs (16 atoms, spin-polarised, light settings): from 8 s (150 k-points) to 40 s (160 k-points) on 16 vCPUs, summing to 2.5 min.", "Our DFT code, r²SCAN relaxation, 2 runs (8 atoms): 11 s (300 k-points, 6 steps) and 17 s (700 k-points, 4 steps) on 16 vCPUs (Intel Xeon).", "Our DFT code, r²SCAN single point with band energies (8 atoms, 336 k-points, bands at 310 k-points): 15 s on 16 vCPUs (Intel Xeon).", "Our DFT code, r²SCAN single point with density of states (8 atoms, 162 k-points, 1,296-point k-mesh for the density of states): 44 s on 4 vCPUs (Intel Xeon).", "Our DFT code, r²SCAN+SOC single point with density of states (8 atoms, 162 k-points, 1,296-point k-mesh for the density of states): 54 s on 16 vCPUs (Intel Xeon).", "Together these used 98 vCPU-minutes."]}}